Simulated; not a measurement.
{"formula": "Ba2PtZrO6", "space_group": "Fm-3m", "property": "point defect", "of": {"defect": "La on Ba's site"}, "method": {"name": "DD-RSH-CAM supercell at one k-point, with the atoms held where r²SCAN left them after a search in PBEsol, and corrected for its size", "program": "VASP 6.6.1, with our DFT code for the band gap and the permittivities, and pydefect 0.10.1 for the correction", "known_error": "Seventeen donors' levels were 0.19 eV from measured ones on average, but the six deeper than 0.1 eV were 0.4 off and the worst 1.7."}, "notes": ["Charges from +1 to −1 were calculated, in a supercell of 60 atoms whose images lie 10.1 Å apart. There, at one mean-value k-point, away from Γ, VASP relaxed ten defect structures with PBEsol, and then, with r²SCAN, the best at each charge that the defect held. A relaxation stops, often at its first step in the second functional, once it is predicted to gain under 4 meV more in the first or 8 meV in the second, and that gain is counted. One that runs out of steps may have up to 50 meV left. The size correction (after Kumagai and Oba) uses a static permittivity of 19.7.", "Only the nearest neighbours are listed, so longer bonds may be left out.", "The remaining notes are on the crystal's structure and ground state.", "In our tests on compounds of Rh, Ir, Pd, Pt or Au with oxygen or a halogen, the gap in r²SCAN was typically 30 to 50% narrower than HSE06's, which may itself be too wide.", "With spin–orbit coupling a gap in r²SCAN is usually too narrow, so it needn't be nearer the real one than the gap without."], "caution": "Some of these results are doubtful; see the notes after them.", "values": {"host_band_gap_eV": 4.29, "stable_charges": [1, 0], "further_charges_may_be_stable": true, "transition_levels": [{"charges": "+1/0", "above_valence_band_eV": 3.26, "below_conduction_band_eV": 1.03}]}, "structure": {"cell": {"a": 8.211}, "sites": [["Ba", "8c", 0.25, 0.25, 0.25], ["Pt", "4a", 0, 0, 0], ["Zr", "4b", 0.5, 0.5, 0.5], ["O", "24e", 0.2464, 0, 0]], "relaxed_in": "r²SCAN", "starting_structure": "a calculated one from the Alexandria database"}, "ground_state": {"method": "r²SCAN", "program": "our DFT code", "energy_above_hull_meV_per_atom": 0, "magnetic_order": "none"}, "notes_on_the_results": {"notes": ["VASP then ran DD-RSH-CAM on two of the defect's structures and on the perfect cell, with the atoms held. Those are the states that were stable in r²SCAN or might become so, with any other spin that lay lowest in PBEsol but that neither of the two could hold, and the hybrid hasn't tested any other charge. The valence-band top is the perfect cell's highest level, moved by r²SCAN's step from its k-point to the true top, and the gap of 4.3 eV is DD-RSH-CAM's by our DFT code. These values leave out spin–orbit coupling, which narrows the ground state's gap by 0.12 eV. DD-RSH-CAM's share of exact exchange falls from 100% at short range to 18% at long range, which is the inverse of the crystal's electronic permittivity, and is half way between at 0.3 Å. Where a band edge is made of d levels whose shell isn't full, DD-RSH-CAM's gap can be far too wide: by 1 to 3 eV in the monoxides from MnO to NiO (Liu et al., 2020, J. Phys.: Condens. Matter 32, 015502). In our tests it is 0.7 eV too wide in TiO₂, whose shell is empty, and in LiCoO₂, whose cobalt has no moment, it is 6.5 eV where HSE06 gives 4.2.", "As the Fermi level rises through the gap, the defect's charge goes from +1 to 0. (+1/0) lies 3.26 eV above the valence-band top and 1.03 eV below the conduction-band bottom. No negative state was found to be stable in the gap (but no starting structure put a second electron into the first one's distortion).", "Counting from the valence-band top, the study from r²SCAN's energies, in HSE06's gap of 3.3 eV, has (+1/0) at 2.70 eV. That puts (+1/0) 0.61 eV below HSE06's conduction-band bottom. That study's energy at a charge of 0 isn't plain r²SCAN's, whose self-interaction tends to spread a carrier. The trapped electron's energy is taken from its orbital, as calculated in the same structure without that carrier.", "At a charge of +1, it has 12 O at 2.77 to 2.81 Å, where Ba had 12 O at 2.90 Å. At a charge of 0, with one unpaired electron and 62% of the atoms' spin on one Pt, it has 12 O at 2.60 to 2.91 Å, where Ba had 12 O at 2.90 Å.", "At a charge of 0, DD-RSH-CAM leaves a force of 0.8 eV/Å, net of any in the perfect cell, on an atom, so that state might gain up to some tenths of an eV by relaxing. With self-interaction taken out, the study in r²SCAN traps an electron 0.61 eV from the conduction-band bottom, at a charge of 0. Methods can differ by half an eV or more on such a carrier, even on one structure.", "Where La has a partly filled d or f shell, its levels are less sure, since its structures and spins come from semilocal functionals, and a hybrid too can misplace such a shell. At a charge of −1 the extra electrons spread widely from each of the search's usual starting structures that settled in PBEsol, whose conduction band lies too low. So four distorted starting structures were relaxed again at a k-point where that band lies 0.26 eV higher. None gave a settled structure with those electrons localised in the gap. A DX centre isn't ruled out."]}, "run_times": {"this_property": ["Our DFT code, r²SCAN DFPT permittivity and Born charges with their ground state (10 atoms, 5×5×5 k-mesh, further k-points of its own for the field's response): 35 s on 4 vCPUs (AMD EPYC).", "Our DFT code, RPA@r²SCAN dielectric matrix at one q-point with its ground state (10 atoms, 4 k-points, 1,242 empty bands, 150 eV screening cutoff): 14 s on 16 vCPUs (Intel Xeon).", "Our DFT code, DD-RSH-CAM single point (10 atoms, 4×4×4 k-mesh): 17 s on 16 vCPUs (Intel Xeon).", "Our DFT code, HSE06 single point (10 atoms, 4×4×4 k-mesh): 10 s on 16 vCPUs (AMD EPYC).", "Our DFT code, r²SCAN single point with band energies (10 atoms, 5×5×5 k-mesh, bands at 4 k-points): 10 s on 4 vCPUs (Intel Xeon).", "Our DFT code, r²SCAN DFPT Γ-point phonons, permittivity and Born charges with their ground state (10 atoms, 5×5×5 k-mesh, further k-points of its own for the field's response): 25 s on 16 vCPUs (AMD EPYC).", "pydefect, finite-size charge corrections, 17 runs: 1 to 3 s each on 4 vCPUs (AMD EPYC), summing to 37 s.", "Its runs, timed or not, include those on the perfect crystal, and the semilocal search for the defect's structures."]}}